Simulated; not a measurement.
{"material": "HfO2 with Tm on 12.5% of the cation sites and compensating vacancies on 3.12% of the O sites, stress-free", "wanted": "its permittivity, stiffness and piezoelectric constants", "series": ["HfO2 with 4 X on cation sites and 2 anion vacancies, in a cell of 32 formula units, stress-free: the element X changes", "Fluorite oxides with 4 Tm on cation sites and 2 anion vacancies, in a cell of 32 formula units, stress-free: the host changes", "HfO2 with 2n Tm on cation sites and n anion vacancies, in a cell of 32 formula units, stress-free: the number n changes"], "method": "Plane-wave PAW DFT in our DFT code, at 0 K, in a neutral periodic cell of 32 formula units, Hf28Tm4O62, with a smooth cutoff centred at 570 eV (510 in HSE06). Structures were searched with the learned potential PET-MAD, and relaxed on the forces of r²SCAN+rVV10. The cations are in one fixed quasi-random arrangement. Vacancies and guest anions are on the lowest sites that a search of each stress-free phase found. The search for the tetragonal phase leans against forms in which Hf and Zr lose their eighth bond, so such a form can lie lower. The cell's edges are relaxed and its angles held, but for the monoclinic one. The 4f shell of Tm is held in the core. Values in r²SCAN, PBEsol, LDA and HSE06 are each relaxed again in that functional, on its own lattice. Gaps are between the last filled and the first empty level on four k-points that include Γ, after a search for lower electronic states. Optical permittivities and Born charges are by perturbation theory, on k-points that our DFT code refines. The ions' harmonic response, the stiffness and the Berry phases are by finite differences on the k-point (¼, ¼, ¼), and in HSE06 on those four points.", "definitions": "Permittivities are relative and at fixed strain, stiffnesses are at fixed field, and piezoelectric constants are the proper ones. All are those of one domain, with no part from moving walls, hopping defects or a change of phase. Axes 1, 2 and 3 are x, y and z, which lie along or near each cell's a, b and c. In the polar phase a is the long axis, and c points along the polarisation as counted from the fluorite structure. The tetragonal phase has a cell like the fluorite's, and its fourfold axis is that of its largest shift, which is usually a. d33f is along c, with the plane across it clamped. A mean is a third of the trace. The effective polar frequency is that at which one vibration with all the Born charges' strength would give the ions' part of the permittivity. The shifts are means along axis 3, for a field or a strain along it, and linearity is tested only there. Coordinations are Hoppe's effective ones.", "known_errors": ["Mean errors of r²SCAN+rVV10 against measurements at room temperature, with marks that were set beforehand: monoclinic and polar fluorites' static permittivity, 17% on 4 values (mark 25%); bulk yttria-stabilised zirconia's static permittivity, 21% on 4 values (mark 20%) and 44% on 1 change with doping, which misses; doped tetragonal and cubic films' static permittivity, 41% on 6 values (mark 25%), which misses; yttria-stabilised zirconia's optical permittivity, 9% on 1 value (mark 10%).", "For HfO2 and its alloys alone, the sizes were off by these amounts: static permittivity −31 to +145% (8 values).", "For ZrO2 and its alloys alone, the sizes were off by these amounts: static permittivity −11 to +27% (6 values); optical permittivity +9% (1 value).", "Laboratories differ by up to about half on these permittivities. Stiffnesses, piezoelectric constants, strained films and uncompensated vacancies weren't checked against measurements.", "Against denser k-meshes, in one or two doped cells, the semilocal permittivities, stiffnesses and e33 moved by 0.2% at most, and the shears' e by under 2%, but the one k-point splits tetragonal HfO2's two equal principal values by up to 6%.", "In 16 polar cells VASP, along our DFT code's patterns of shifts, differed on average by 2.9% in the ions' part of ε33, 3.7% in e33 and 0.6% in C33.", "In 3 doped hafnias, the standard deviation between two or three quasi-random arrangements was 0 to 2% in the monoclinic phase's mean static permittivity, 1 to 5% in the polar one's, 18 to 39% in the tetragonal one's and 7 to 43% in e33.", "In 5 doped zirconias, the standard deviation between two or three quasi-random arrangements was 0 to 1% in the monoclinic phase's mean static permittivity, 1 to 10% in the polar one's, 2 to 7% in the tetragonal one's and 3 to 32% in e33."], "doubts": ["Some of these results are doubtful; see the notes after them."], "phases": {"polar orthorhombic (Pca2₁)": {"mean_static_permittivity": {"r²SCAN+rVV10": 21.9, "r²SCAN": 22.1, "PBEsol": 23.5, "LDA": 22.6, "HSE06": 21.6}, "static_permittivity_11_22_33": {"r²SCAN+rVV10": [18.9, 21.9, 24.8], "r²SCAN": [19.2, 22.6, 24.4], "PBEsol": [20.2, 23.7, 26.5], "LDA": [19.6, 22.9, 25.5], "HSE06": [18.6, 21.8, 24.4]}, "mean_optical_permittivity": {"r²SCAN+rVV10": 4.6, "r²SCAN": 4.57, "PBEsol": 4.98, "LDA": 5.01, "HSE06": 4.3}, "e33_C_per_m2": {"r²SCAN+rVV10": -0.68, "r²SCAN": -0.64, "PBEsol": -0.59, "LDA": -0.76, "HSE06": -0.56}, "e31_C_per_m2": {"r²SCAN+rVV10": -0.04, "r²SCAN": -0.54, "PBEsol": 0.09, "LDA": 0.35, "HSE06": -0.42}, "e32_C_per_m2": {"r²SCAN+rVV10": -1.05, "r²SCAN": -1.03, "PBEsol": -0.97, "LDA": -0.96, "HSE06": -0.94}, "e15_C_per_m2": {"r²SCAN+rVV10": 0.25, "r²SCAN": 0.1, "PBEsol": 0.27, "LDA": 0.34, "HSE06": 0.12}, "e24_C_per_m2": {"r²SCAN+rVV10": 0.67, "r²SCAN": 0.64, "PBEsol": 0.7, "LDA": 0.8, "HSE06": 0.59}, "d33_pm_per_V": {"r²SCAN+rVV10": -1.1, "r²SCAN": -0.7, "PBEsol": -1.0, "LDA": -1.7, "HSE06": -0.6}, "d31_pm_per_V": {"r²SCAN+rVV10": 2.4, "r²SCAN": 0.0, "PBEsol": 3.1, "LDA": 3.5, "HSE06": 0.4}, "d32_pm_per_V": {"r²SCAN+rVV10": -3.3, "r²SCAN": -2.5, "PBEsol": -3.5, "LDA": -3.2, "HSE06": -2.3}, "d15_pm_per_V": {"r²SCAN+rVV10": 4.4, "r²SCAN": 1.7, "PBEsol": 5.4, "LDA": 5.4, "HSE06": 2.1}, "d24_pm_per_V": {"r²SCAN+rVV10": 8.4, "r²SCAN": 8.1, "PBEsol": 9.5, "LDA": 10.8, "HSE06": 7.3}, "d33f_pm_per_V": {"r²SCAN+rVV10": -1.51, "r²SCAN": -1.5, "PBEsol": -1.28, "LDA": -1.73, "HSE06": -1.25}, "C11_C22_C33_GPa": {"r²SCAN+rVV10": [354, 391, 395], "r²SCAN": [345, 387, 393], "PBEsol": [334, 374, 378], "LDA": [366, 399, 402], "HSE06": [333, 392, 396]}, "C23_C13_C12_GPa": {"r²SCAN+rVV10": [135, 118, 152], "r²SCAN": [132, 111, 142], "PBEsol": [131, 114, 145], "LDA": [142, 133, 162], "HSE06": [131, 103, 137]}, "C44_C55_C66_GPa": {"r²SCAN+rVV10": [80, 62, 107], "r²SCAN": [79, 63, 105], "PBEsol": [74, 56, 101], "LDA": [76, 67, 106], "HSE06": [80, 60, 104]}, "Hill_bulk_and_shear_moduli_GPa": {"r²SCAN+rVV10": [215, 95], "r²SCAN": [210, 95], "PBEsol": [206, 88], "LDA": [226, 95], "HSE06": [205, 94]}, "gap_eV": {"r²SCAN+rVV10": 4.28, "r²SCAN": 4.33, "PBEsol": 3.83, "LDA": 3.83, "HSE06": 5.44}, "lattice_constants_A": {"r²SCAN+rVV10": [5.237, 5.051, 5.101], "r²SCAN": [5.254, 5.063, 5.115], "PBEsol": [5.234, 5.05, 5.098], "LDA": [5.182, 5.01, 5.054], "HSE06": [5.253, 5.068, 5.118]}, "what_explains_them_in_r²SCAN+rVV10": {"volume_per_cation_site_A3": 33.73, "density_g_per_cm3": 10.254, "by_element": {"Tm": {"coordination": 6.8, "bond_A": 2.268, "bader_charge_e": 2.21, "mean_born_charge_e": 3.89, "shift_against_O_pm_per_MV_per_cm": 0.94, "shift_against_O_pm_per_percent_of_strain": -1.03}, "Hf": {"coordination": 6.5, "bond_A": 2.124, "bader_charge_e": 2.72, "mean_born_charge_e": 5.13, "shift_against_O_pm_per_MV_per_cm": 0.9, "shift_against_O_pm_per_percent_of_strain": -0.57}, "O": {"coordination": 3.4, "bond_A": 2.135, "bader_charge_e": -1.37, "mean_born_charge_e": -2.57}}, "largest_shear_stress_that_the_held_shape_leaves_GPa": 0.9, "anions'_mean_polar_shift_A": 0.242, "vacancies'_and_guest_anions'_sites": [{"what": "anion vacancy", "bonded_sites": ["Hf", "Hf", "Tm"], "nearest_dopant_A": 2.0, "nearest_vacancy_A": 5.8}, {"what": "anion vacancy", "bonded_sites": ["Hf", "Hf", "Hf"], "nearest_dopant_A": 3.4, "nearest_vacancy_A": 5.8}], "effective_polar_frequency_per_cm": 290, "ions'_part_of_the_permittivity_33": {"linear": 20.3, "between fields of ±1 MV/cm": 20.3}, "with_the_ions_clamped": {"e33_C_per_m2": 0.5, "C33_GPa": 437}, "ions'_part_of_e33_C_per_m2": {"linear": -1.18, "between strains of ±0.5%": -1.19}}}, "tetragonal (P4₂/nmc)": {"mean_static_permittivity": {"r²SCAN+rVV10": 25.5, "r²SCAN": 26.3, "PBEsol": 28.9, "LDA": 29.7, "HSE06": 26.6}, "static_permittivity's_principal_values": {"r²SCAN+rVV10": [23.8, 24.7, 28.0], "r²SCAN": [24.4, 25.6, 28.9], "PBEsol": [25.9, 28.9, 31.9], "LDA": [24.5, 27.6, 36.9], "HSE06": [24.0, 26.4, 29.3]}, "mean_optical_permittivity": {"r²SCAN+rVV10": 4.65, "r²SCAN": 4.62, "PBEsol": 5.04, "LDA": 5.07, "HSE06": 4.35}, "gap_eV": {"r²SCAN+rVV10": 4.72, "r²SCAN": 4.76, "PBEsol": 4.27, "LDA": 4.29, "HSE06": 6.02}, "lattice_constants_A": {"r²SCAN+rVV10": [5.104, 5.096, 5.115], "r²SCAN": [5.126, 5.118, 5.12], "PBEsol": [5.101, 5.092, 5.111], "LDA": [5.053, 5.043, 5.062], "HSE06": [5.116, 5.108, 5.13]}, "share_of_Hf_and_Zr_with_eight_bonds_of_those_that_vacancies_allow": {"r²SCAN+rVV10": 0.29, "r²SCAN": 0.24, "PBEsol": 0.48, "LDA": 0.52, "HSE06": 0.48}, "no_value": {"r²SCAN+rVV10": "It's unstable against some strain, so nothing that rests on its stiffness is given."}, "note": "In r²SCAN+rVV10 it's nearer to the cubic phase than to the tetragonal one.", "what_explains_them_in_r²SCAN+rVV10": {"volume_per_cation_site_A3": 33.26, "density_g_per_cm3": 10.399, "by_element": {"Tm": {"coordination": 7.6, "bond_A": 2.303, "bader_charge_e": 2.23, "mean_born_charge_e": 3.96, "shift_against_O_pm_per_MV_per_cm": 0.73}, "Hf": {"coordination": 6.7, "bond_A": 2.134, "bader_charge_e": 2.73, "mean_born_charge_e": 5.17, "shift_against_O_pm_per_MV_per_cm": 0.86}, "O": {"coordination": 3.5, "bond_A": 2.152, "bader_charge_e": -1.38, "mean_born_charge_e": -2.59}}, "largest_shear_stress_that_the_held_shape_leaves_GPa": 0.6, "anions'_mean_tetragonal_shift_along_a_b_c_A": [0.13, 0.04, 0.13], "vacancies'_and_guest_anions'_sites": [{"what": "anion vacancy", "bonded_sites": ["Hf", "Hf", "Hf", "Hf"], "nearest_dopant_A": 4.2, "nearest_vacancy_A": 5.7}, {"what": "anion vacancy", "bonded_sites": ["Hf", "Hf", "Hf", "Hf"], "nearest_dopant_A": 4.2, "nearest_vacancy_A": 5.7}], "effective_polar_frequency_per_cm": 266, "ions'_part_of_the_permittivity_33": {"linear": 21.2, "between fields of ±1 MV/cm": 21.3}}}, "monoclinic (P2₁/c)": {"mean_static_permittivity": {"r²SCAN+rVV10": 16.9, "r²SCAN": 17.3, "PBEsol": 17.8, "LDA": 17.0, "HSE06": 16.7}, "static_permittivity's_principal_values": {"r²SCAN+rVV10": [14.7, 17.3, 18.8], "r²SCAN": [15.0, 17.7, 19.2], "PBEsol": [15.4, 18.2, 19.9], "LDA": [14.7, 17.4, 19.0], "HSE06": [14.6, 16.9, 18.4]}, "mean_optical_permittivity": {"r²SCAN+rVV10": 4.46, "r²SCAN": 4.43, "PBEsol": 4.81, "LDA": 4.84, "HSE06": 4.16}, "Hill_bulk_and_shear_moduli_GPa": {"r²SCAN+rVV10": [192, 94]}, "gap_eV": {"r²SCAN+rVV10": 4.14, "r²SCAN": 4.18, "PBEsol": 3.65, "LDA": 3.6, "HSE06": 5.27}, "lattice_constants_A": {"r²SCAN+rVV10": [5.293, 5.136, 5.191], "r²SCAN": [5.318, 5.157, 5.197], "PBEsol": [5.298, 5.142, 5.188], "LDA": [5.246, 5.095, 5.148], "HSE06": [5.324, 5.169, 5.194]}, "what_explains_them_in_r²SCAN+rVV10": {"angles_deg": [90.0, 90.0, 99.0], "volume_per_cation_site_A3": 34.84, "density_g_per_cm3": 9.927, "by_element": {"Tm": {"coordination": 6.6, "bond_A": 2.253, "bader_charge_e": 2.21, "mean_born_charge_e": 3.85, "shift_against_O_pm_per_MV_per_cm": 0.49}, "Hf": {"coordination": 6.5, "bond_A": 2.119, "bader_charge_e": 2.71, "mean_born_charge_e": 5.07, "shift_against_O_pm_per_MV_per_cm": 0.51}, "O": {"coordination": 3.4, "bond_A": 2.131, "bader_charge_e": -1.37, "mean_born_charge_e": -2.54}}, "largest_shear_stress_that_the_held_shape_leaves_GPa": 0.6, "vacancies'_and_guest_anions'_sites": [{"what": "anion vacancy", "bonded_sites": ["Hf", "Hf", "Tm"], "nearest_dopant_A": 2.1, "nearest_vacancy_A": 5.5}, {"what": "anion vacancy", "bonded_sites": ["Hf", "Hf", "Hf"], "nearest_dopant_A": 3.6, "nearest_vacancy_A": 5.5}], "effective_polar_frequency_per_cm": 336, "ions'_part_of_the_permittivity_33": {"linear": 12.8, "between fields of ±1 MV/cm": 12.8}}}}, "changes": {"from": "HfO2, stress-free", "the polar phase's mean static permittivity": {"r²SCAN+rVV10": 1.0, "r²SCAN": 0.5, "PBEsol": 1.2, "LDA": 1.5, "HSE06": 0.8, "methods_agree_on_the_sign": "yes"}, "the polar phase's e33, in C/m²": {"r²SCAN+rVV10": 0.72, "r²SCAN": 0.63, "PBEsol": 0.75, "LDA": 0.71, "HSE06": 0.74, "methods_agree_on_the_sign": "yes"}, "the polar phase's d33 with its plane clamped, in pm/V": {"r²SCAN+rVV10": 1.91, "r²SCAN": 1.6, "PBEsol": 2.14, "LDA": 1.91, "HSE06": 1.86, "methods_agree_on_the_sign": "yes"}, "the tetragonal phase's mean static permittivity": {"r²SCAN+rVV10": -54.1, "r²SCAN": -95.8, "PBEsol": -56.5, "LDA": -26.5, "HSE06": -54.7, "methods_agree_on_the_sign": "yes"}, "the monoclinic phase's mean static permittivity": {"r²SCAN+rVV10": -0.4, "r²SCAN": -0.3, "PBEsol": -0.4, "LDA": -0.5, "HSE06": -0.3, "methods_agree_on_the_sign": "yes"}}, "r²SCAN+rVV10_structure_of_the_polar_phase": {"cell_A": [[10.474, 0.0, 0.0], [0.0, 10.102, 0.0], [0.0, 0.0, 10.201]], "fractional_positions": {"Tm": "0.9848 0.9957 0.0007; 0.7630 0.4813 0.7293; 0.4968 0.4866 0.5012; 0.5146 0.2568 0.2495", "Hf": "0.9831 0.9903 0.5060; 0.0149 0.7572 0.7549; 0.0184 0.7581 0.2490; 0.9794 0.4933 0.9965; 0.9920 0.4947 0.4944; 0.0170 0.2584 0.7516; 0.0202 0.2612 0.2494; 0.7647 0.9894 0.7508; 0.7642 0.9924 0.2594; 0.7406 0.7703 0.0179; 0.7349 0.7563 0.5006; 0.7682 0.4917 0.2489; 0.7348 0.2602 0.9997; 0.7589 0.2542 0.4840; 0.4816 0.9931 0.9991; 0.4767 0.9783 0.4816; 0.4965 0.7647 0.7442; 0.5121 0.7520 0.2428; 0.4828 0.4932 0.0075; 0.5093 0.2629 0.7684; 0.2612 0.9957 0.7501; 0.2614 0.9922 0.2471; 0.2322 0.7578 0.9991; 0.2291 0.7553 0.5028; 0.2691 0.4922 0.7512; 0.2677 0.4900 0.2537; 0.2311 0.2644 0.0061; 0.2382 0.2603 0.5035", "O": "0.8583 0.8514 0.8773; 0.8796 0.8491 0.6283; 0.8654 0.8586 0.3814; 0.8764 0.8550 0.1373; 0.9186 0.5973 0.8221; 0.8234 0.5849 0.5451; 0.9373 0.5906 0.3122; 0.8139 0.5941 0.0667; 0.8701 0.3472 0.8729; 0.8958 0.3538 0.6157; 0.8783 0.3593 0.3676; 0.8843 0.3606 0.1225; 0.9289 0.0902 0.8111; 0.8147 0.0865 0.5785; 0.9214 0.1035 0.3385; 0.8115 0.1033 0.0945; 0.6147 0.8616 0.8730; 0.6222 0.9054 0.6200; 0.6115 0.8747 0.3736; 0.6317 0.9037 0.1270; 0.6058 0.6418 0.6287; 0.6801 0.6539 0.3262; 0.5730 0.6619 0.0687; 0.6127 0.4001 0.8732; 0.6325 0.3274 0.6188; 0.6401 0.3882 0.3728; 0.6360 0.3985 0.1197; 0.6762 0.1493 0.8255; 0.6598 0.1275 0.3658; 0.5651 0.1616 0.0567; 0.3590 0.8609 0.8724; 0.3768 0.8582 0.6196; 0.3625 0.8491 0.3745; 0.3842 0.8566 0.1223; 0.4368 0.5978 0.8332; 0.3278 0.6037 0.5858; 0.4334 0.5893 0.3156; 0.3186 0.5964 0.0766; 0.3667 0.3601 0.8812; 0.3846 0.3528 0.6364; 0.3649 0.3561 0.3809; 0.3752 0.3608 0.1251; 0.4335 0.0862 0.8192; 0.3408 0.1002 0.5737; 0.4250 0.0771 0.3183; 0.3173 0.0914 0.0698; 0.1181 0.8909 0.8698; 0.1324 0.8959 0.6237; 0.1124 0.8960 0.3754; 0.1370 0.8871 0.1270; 0.1795 0.6550 0.8235; 0.0681 0.6592 0.5766; 0.1809 0.6565 0.3288; 0.0636 0.6622 0.0678; 0.1166 0.3959 0.8758; 0.1396 0.3970 0.6251; 0.1217 0.3925 0.3753; 0.1307 0.4033 0.1268; 0.1829 0.1605 0.8265; 0.0759 0.1546 0.5762; 0.1810 0.1573 0.3255; 0.0733 0.1676 0.0806"}}, "notes_on_the_results": {"doubts": ["In every method the tetragonal cell has distorted with the cell's own period, and only 24 to 52% of the Hf and Zr that could have eight bonds keep them. That can halve its permittivity.", "In r²SCAN+rVV10 the tetragonal cell would deform if it were wholly free, so its permittivity is only that of a held cell. The other methods weren't tested for that.", "The tetragonal phase's atoms moved further after its cell was relaxed, which leaves a stress of 0.7 GPa in r²SCAN+rVV10."]}, "run_times": ["one phase's search with PET-MAD, and its r²SCAN+rVV10 relaxations in our DFT code, 6 runs (94 atoms): 933 to 3,733 s each on 8 vCPUs (Intel Xeon).", "r²SCAN+rVV10 relaxations and responses to fields and strains, for 3 phases, in our DFT code (94 atoms): 4,470 s on 16 vCPUs (AMD EPYC).", "the phases relaxed again in r²SCAN, in our DFT code, with steps from PET-MAD (94 atoms): 282 s on 8 vCPUs (Intel Xeon).", "r²SCAN relaxations and responses to fields and strains, for 3 phases, in our DFT code (94 atoms): 1,981 s on 16 vCPUs (AMD EPYC).", "the phases relaxed again in PBEsol, in our DFT code, with steps from PET-MAD (94 atoms): 152 s on 8 vCPUs (Intel Xeon).", "PBEsol relaxations and responses to fields and strains, for 3 phases, in our DFT code (94 atoms): 1,539 s on 16 vCPUs (AMD EPYC).", "the phases relaxed again in LDA, in our DFT code, with steps from PET-MAD (94 atoms): 241 s on 8 vCPUs (Intel Xeon).", "LDA relaxations and responses to fields and strains, for 3 phases, in our DFT code (94 atoms): 3,096 s on 16 vCPUs (Intel Xeon Platinum 8375C).", "HSE06 relaxations and responses to fields and strains, for 3 phases, in our DFT code (94 atoms): 517 s on one H100."]}